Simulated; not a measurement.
{"formula": "LiBa2Ag3Sb4", "space_group": "P-4m2", "property": "Mössbauer parameters", "of": {"nucleus": "121Sb"}, "method": {"name": "r²SCAN+rVV10", "program": "dft", "known_error": "In our tests its isomer shifts missed 16 measured ones by 0.5 mm/s on average, and its quadrupole couplings missed 83 measured ones of various elements, three of them Sb's, by 10% in the median."}, "notes": ["The parameters are for atoms at rest. Velocities are for the γ ray of 37.13 keV. The coupling is eQVzz, for the ground level's tabulated quadrupole moment Q of −543 mb (Stone, IAEA, INDC(NDS)-0833, 2021). A site's number counts its element's sites in the structure's order.", "The isomer shift is against InSb, from the density at the nucleus by a straight line that is fitted to the measured shifts of 16 sites. In our tests that line put InSb itself at +0.47 mm/s, and not at zero. How well it ranks similar crystals hasn't been tested.", "Spin–orbit coupling is left out, which can move the gradients at and beside Sb. In our tests it moved some heavy elements' by next to nothing, and Bi's in Bi₂Se₃ by over half."], "values": {"sites": {"Sb1": {"isomer_shift_mm_per_s": -1.8, "quadrupole_coupling_mm_per_s": 13.5, "Vzz_1e21_V_per_m2": -30.8, "asymmetry": 0, "Vzz_axis": "along c"}, "Sb2": {"isomer_shift_mm_per_s": -1.84, "quadrupole_coupling_mm_per_s": 13.57, "Vzz_1e21_V_per_m2": -30.9, "asymmetry": 0, "Vzz_axis": "along c"}, "Sb3": {"isomer_shift_mm_per_s": 1.29, "quadrupole_coupling_mm_per_s": 5.9, "Vzz_1e21_V_per_m2": -13.4, "asymmetry": 0.03, "Vzz_axis": "at right angles to c"}}, "mean_isomer_shift_mm_per_s": -0.27}, "structure": {"cell": {"a": 4.773, "c": 11.726}, "sites": [["Li", "1a", 0, 0, 0], ["Ba", "2g", 0, 0.5, 0.2414], ["Ag", "1b", 0.5, 0.5, 0], ["Ag", "2g", 0, 0.5, 0.6366], ["Sb", "1c", 0.5, 0.5, 0.5], ["Sb", "1d", 0, 0, 0.5], ["Sb", "2g", 0, 0.5, 0.8693]], "relaxed_in": "r²SCAN+rVV10", "starting_structure": "a calculated one from the Alexandria database"}, "ground_state": {"method": "r²SCAN+rVV10", "program": "dft", "energy_above_hull_meV_per_atom": 5, "magnetic_order": "none"}, "notes_on_the_results": {"notes": ["By Löwdin's projections, Sb1's valence shell holds 1.75 s and 3.56 p electrons, of which the p orbital along the axis of Vzz holds 1.40 electrons, and the two across it 1.08 each on average; Sb2's valence shell holds 1.75 s and 3.56 p electrons, of which the p orbital along the axis of Vzz holds 1.40 electrons, and the two across it 1.08 each on average; Sb3's valence shell holds 1.59 s and 4.13 p electrons, of which the p orbital along the axis of Vzz holds 1.45 electrons, and the two across it 1.34 each on average. These counts move charge from anions to cations, so they compare only between sites with like neighbours, and to about 0.03 electron. In our tests such counts followed large changes of a gradient, but not always those of about 10%. In a few test crystals an s electron was worth about −19 mm/s of shift, and a p electron +1."]}, "run_times": {"this_property": ["r²SCAN+rVV10 single point with electric field gradients, 2 runs (10 atoms): 29 s (726 k-points) and 45 s (1,440 k-points) on 16 vCPUs (Intel Xeon).", "r²SCAN+rVV10 single point (10 atoms, 384 k-points): 52 s on 4 vCPUs (Intel Xeon).", "Together these used 23 vCPU-minutes."]}}